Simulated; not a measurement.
{"material": "GaN with In on 25% of the cation sites, stress-free", "series": ["GaN with 12 X on cation sites, in a cell of 48 formula units, stress-free: the element X changes", "GaN with n In on cation sites, in a cell of 48 formula units, stress-free: the number n changes"], "method": "Plane-wave PAW DFT in our DFT code, with static nuclei, in a neutral periodic cell of 48 formula units, Ga36In12N48. Structures were searched with the learned potential PET-MAD, which also proposed the steps, and relaxed on r²SCAN+rVV10's forces at the k-point (¼, ¼, ¼). Values in r²SCAN, PBEsol and LDA are each relaxed again in that functional, on its own lattice, and HSE06's are single points on the r²SCAN+rVV10 structures. Energies, gaps and charges are taken on four k-points that include Γ, after a search for lower electronic states, which also tries spin in the main method, and in the others if the gap is narrow. A gap is between the last filled and the first empty level there, a defect's included. The smooth cutoff is centred at 570 eV, or 510 eV in HSE06. The cell's size and c/a are free, and it keeps its hexagonal or cubic shape. The cations are in one fixed quasi-random arrangement. Coordinations are Hoppe's effective ones, with their weighted bond lengths. The layered structure is the wurtzite's own cell, relaxed with each column's mean buckling held at zero, so it needn't be a minimum. Rock salt and zinc blende have a quasi-random arrangement of their own. Two cells' levels are lined up by the mean electrostatic potential at their N atoms. There is no vibrational, surface or interface energy.", "known_errors": ["The checks against measurements give mean differences, for r²SCAN+rVV10 unless another method is named. Our marks were set beforehand. A value's is in brackets, and changes between compositions or stresses have to be within 50% of their size, with 80% going the right way.", "The lattice constant a, against AlScN and GaScN films: 0.8% off on 13 values (mark 1%); the changes are 31% off; 9 of 9 go the right way. This met our marks.", "The ratio c/a, against AlScN, AlBN, GaScN and ZnMgO films: 0.9% off on 20 values (mark 1.5%); the changes are 33% off; 12 of 12 go the right way. This met our marks.", "The HSE06 gap, against AlScN, AlBN, AlYN and ZnMgO films: 12% off on 13 values (mark 10%); the changes are 39% off; 7 of 8 go the right way. This missed our marks.", "The dopant's share past which rock salt is lower than wurtzite, against where it first appears in films: 33% off on 4 values (mark 25%). This missed our marks. It's 49% against 35 to 40% in AlScN, 37% against 58% in ZnMgO, and 19% against 30% in AlCrN.", "Other dopants weren't checked, nor the effects of vacancies or strain.", "VASP's r²SCAN+rVV10 differs by 1% on 7 energies (of 339 meV per formula unit on average).", "In undoped crystals, on 33 energies (of 350 meV per formula unit on average), the differences from the RPA are 3% for r²SCAN+rVV10, 5% for r²SCAN, 9% for PBEsol, 6% for LDA and 4% for HSE06.", "A doped cell's stress-free phases are searched twice, the second time harder. So a lower form may remain.", "Another quasi-random arrangement of the dopants changed 36 energies between phases by 5% on average, and 27 meV per formula unit at most."], "doubts": ["Some of these results are doubtful; see the notes after them."], "energy_over_the_wurtzite_phase_meV_per_formula_unit": {"layered hexagonal (held flat)": {"r²SCAN+rVV10": 439.1, "r²SCAN": 444.8, "PBEsol": 422.9, "LDA": 440.3, "HSE06": 445.7, "methods_agree_on_the_sign": "yes"}, "rock salt": {"r²SCAN+rVV10": 776.5, "PBEsol": 751.9, "LDA": 772.7, "HSE06": 854.9, "methods_agree_on_the_sign": "yes among these, but there is no value in r²SCAN"}, "zinc blende": {"r²SCAN+rVV10": 19.2, "r²SCAN": 19.4, "PBEsol": 15.8, "LDA": 15.0, "HSE06": 23.8, "methods_agree_on_the_sign": "yes"}}, "lowest_of_these": {"r²SCAN+rVV10": "wurtzite", "r²SCAN": "wurtzite", "PBEsol": "wurtzite", "LDA": "wurtzite", "HSE06": "wurtzite"}, "changes": {"from": "GaN, stress-free", "the layered hexagonal (held flat) phase's energy over the wurtzite phase's, in meV per formula unit": {"r²SCAN+rVV10": -51.1, "r²SCAN": -50.6, "PBEsol": -45.2, "LDA": -46.7, "HSE06": -44.0, "methods_agree_on_the_sign": "yes"}, "the rock salt phase's energy over the wurtzite phase's, in meV per formula unit": {"r²SCAN+rVV10": -114.8, "PBEsol": -108.6, "LDA": -107.9, "HSE06": -100.2, "methods_agree_on_the_sign": "yes among these, but there is no value in r²SCAN"}, "the zinc blende phase's energy over the wurtzite phase's, in meV per formula unit": {"r²SCAN+rVV10": 5.5, "r²SCAN": 5.4, "PBEsol": 4.2, "LDA": 4.2, "HSE06": 4.9, "methods_agree_on_the_sign": "yes"}, "the wurtzite phase's gap, in eV": {"r²SCAN+rVV10": -0.84, "r²SCAN": -0.83, "PBEsol": -0.77, "LDA": -0.82, "HSE06": -0.89, "methods_agree_on_the_sign": "yes"}, "the wurtzite phase's last filled and first empty levels, in eV": {"HSE06": [0.09, -0.81]}}, "phases": {"wurtzite": {"search": "PET-MAD relaxed 51 starts, of which 51 kept this phase, and r²SCAN+rVV10 refined 2.", "r²SCAN+rVV10": {"a_A": 3.266, "c_A": 5.302, "c_over_a": 1.623, "mean_u": 0.3777, "least_and_most_buckling_of_a_column_A": [0.5, 0.72], "volume_per_cation_site_A3": 24.49, "by_element": {"Ga": {"coordination": 4.0, "bond_A": 1.956, "bader_charge_e": 1.66}, "In": {"coordination": 4.0, "bond_A": 2.127, "bader_charge_e": 1.57}, "N": {"coordination": 3.8, "bond_A": 1.984, "bader_charge_e": -1.64}}}, "r²SCAN": {"a_A": 3.274, "c_A": 5.314}, "PBEsol": {"a_A": 3.27, "c_A": 5.313}, "LDA": {"a_A": 3.239, "c_A": 5.267}, "gap_eV": {"r²SCAN+rVV10": 1.53, "r²SCAN": 1.53, "PBEsol": 1.12, "LDA": 1.31, "HSE06": 2.37}}, "layered hexagonal (held flat)": {"r²SCAN+rVV10": {"a_A": 3.403, "c_A": 4.794, "c_over_a": 1.409, "mean_u": 0.5, "least_and_most_buckling_of_a_column_A": [0.0, 0.0], "volume_per_cation_site_A3": 24.04, "by_element": {"Ga": {"coordination": 3.5, "bond_A": 1.948, "bader_charge_e": 1.69}, "In": {"coordination": 4.3, "bond_A": 2.156, "bader_charge_e": 1.64}, "N": {"coordination": 3.4, "bond_A": 1.984, "bader_charge_e": -1.67}}}, "r²SCAN": {"a_A": 3.403, "c_A": 4.848}, "PBEsol": {"a_A": 3.407, "c_A": 4.816}, "LDA": {"a_A": 3.378, "c_A": 4.763}, "gap_eV": {"r²SCAN+rVV10": 1.3, "r²SCAN": 1.28, "PBEsol": 0.87, "LDA": 1.1, "HSE06": 2.09}, "last_filled_and_first_empty_levels'_shifts_from_the_wurtzite_phase_eV": {"HSE06": [0.27, -0.01]}}, "rock salt": {"search": "PET-MAD relaxed 83 starts, of which 53 kept this phase, and r²SCAN+rVV10 refined 6.", "r²SCAN+rVV10": {"a_A": 4.369, "volume_per_cation_site_A3": 20.85, "by_element": {"Ga": {"coordination": 5.1, "bond_A": 2.082, "bader_charge_e": 1.7}, "In": {"coordination": 5.8, "bond_A": 2.269, "bader_charge_e": 1.69}, "N": {"coordination": 5.0, "bond_A": 2.118, "bader_charge_e": -1.7}}}, "PBEsol": {"a_A": 4.409}, "LDA": {"a_A": 4.352}, "gap_eV": {"r²SCAN+rVV10": 1.58, "PBEsol": 1.03, "LDA": 1.3, "HSE06": 2.28}, "last_filled_and_first_empty_levels'_shifts_from_the_wurtzite_phase_eV": {"HSE06": [0.15, 0.06]}}, "zinc blende": {"search": "PET-MAD relaxed 51 starts, of which 51 kept this phase, and r²SCAN+rVV10 refined 2.", "r²SCAN+rVV10": {"a_A": 4.611, "volume_per_cation_site_A3": 24.51, "by_element": {"Ga": {"coordination": 4.0, "bond_A": 1.957, "bader_charge_e": 1.65}, "In": {"coordination": 4.0, "bond_A": 2.126, "bader_charge_e": 1.55}, "N": {"coordination": 3.8, "bond_A": 1.984, "bader_charge_e": -1.62}}}, "r²SCAN": {"a_A": 4.622}, "PBEsol": {"a_A": 4.618}, "LDA": {"a_A": 4.575}, "gap_eV": {"r²SCAN+rVV10": 1.36, "r²SCAN": 1.36, "PBEsol": 0.96, "LDA": 1.14, "HSE06": 2.17}, "last_filled_and_first_empty_levels'_shifts_from_the_wurtzite_phase_eV": {"HSE06": [0.01, -0.18]}}}, "r²SCAN+rVV10_structure_of_the_wurtzite_phase": {"cell_A": [[9.798, 0.0, 0.0], [0.0, 11.314, 0.0], [0.0, 0.0, 10.604]], "fractional_positions": {"Ga": "0.9979 0.0035 0.9980; 0.1594 0.2527 0.0026; 0.9986 0.1636 0.2486; 0.1624 0.4138 0.2465; 0.9943 0.0019 0.5000; 0.1564 0.2528 0.4972; 0.9954 0.1678 0.7493; 0.1571 0.4151 0.7532; 0.9981 0.4986 0.9967; 0.9999 0.6692 0.2530; 0.1590 0.9204 0.2549; 0.9962 0.4996 0.5030; 0.1574 0.7529 0.5012; 0.9931 0.6649 0.7462; 0.1574 0.9178 0.7470; 0.3290 0.1713 0.2562; 0.5024 0.4116 0.2520; 0.5075 0.2494 0.4943; 0.3316 0.4965 0.0044; 0.5048 0.7471 0.9968; 0.5036 0.9206 0.2549; 0.5077 0.7519 0.5051; 0.5056 0.9142 0.7470; 0.8360 0.2496 0.9957; 0.6708 0.1622 0.2568; 0.6734 0.9980 0.5004; 0.8346 0.2491 0.5030; 0.6740 0.1635 0.7429; 0.8366 0.4164 0.7502; 0.6691 0.5034 0.9973; 0.8368 0.7487 0.9962; 0.8386 0.9178 0.2520; 0.6736 0.5010 0.5046; 0.8349 0.7506 0.5026; 0.6751 0.6701 0.7507; 0.8378 0.9160 0.7467", "In": "0.1574 0.7492 0.9996; 0.3309 0.9982 0.0055; 0.5052 0.2529 0.0071; 0.3329 0.9986 0.4948; 0.3285 0.1663 0.7449; 0.5053 0.4157 0.7486; 0.3338 0.6687 0.2502; 0.3296 0.4965 0.4946; 0.3311 0.6700 0.7491; 0.6729 0.9962 0.9996; 0.8363 0.4133 0.2492; 0.6697 0.6704 0.2494", "N": "0.9996 0.0021 0.1855; 0.1620 0.2487 0.1889; 0.9961 0.1651 0.4354; 0.1480 0.4126 0.4299; 0.9972 0.0049 0.6851; 0.1492 0.2558 0.6819; 0.9991 0.1681 0.9361; 0.1637 0.4167 0.9401; 0.0110 0.5088 0.1813; 0.1548 0.7593 0.1990; 0.9964 0.6637 0.4395; 0.1490 0.9139 0.4374; 0.9985 0.5006 0.6886; 0.1487 0.7557 0.6861; 0.9862 0.6562 0.9292; 0.1525 0.9234 0.9291; 0.3315 0.0025 0.2105; 0.5027 0.2441 0.2077; 0.3300 0.1827 0.4407; 0.5166 0.4142 0.4371; 0.3324 0.9836 0.6956; 0.5139 0.2406 0.6770; 0.3214 0.1761 0.9447; 0.5011 0.4298 0.9468; 0.3333 0.4854 0.1915; 0.5011 0.7665 0.1785; 0.3334 0.6823 0.4532; 0.5161 0.9116 0.4377; 0.3181 0.4909 0.6931; 0.5154 0.7525 0.6875; 0.3414 0.6602 0.9519; 0.5002 0.9052 0.9289; 0.6701 0.9992 0.2011; 0.8328 0.2359 0.1814; 0.6725 0.1635 0.4411; 0.8337 0.4146 0.4505; 0.6715 0.9978 0.6874; 0.8344 0.2515 0.6879; 0.6786 0.1707 0.9259; 0.8329 0.4152 0.9387; 0.6563 0.4947 0.1798; 0.8472 0.7576 0.1818; 0.6699 0.6656 0.4502; 0.8352 0.9143 0.4384; 0.6823 0.5082 0.6883; 0.8352 0.7530 0.6868; 0.6711 0.6679 0.9382; 0.8484 0.9090 0.9307"}}, "notes_on_the_results": {"doubts": ["In r²SCAN, the rock salt phase distorted past our own limit of 0.40 Å rms. It ended 0.61 Å rms from that lattice's sites."]}, "run_times": ["one phase's search with PET-MAD, and its r²SCAN+rVV10 relaxations in our DFT code, 3 runs (96 atoms): 128 to 610 s each on 4 vCPUs (AMD EPYC).", "one phase's search with PET-MAD, and its r²SCAN+rVV10 relaxations in our DFT code, 3 runs (96 atoms): 97 to 990 s each on 8 vCPUs (AMD EPYC).", "one route's r²SCAN+rVV10 relaxations and elastic bands in our DFT code, with starts and steps from PET-MAD (96 atoms): 930 s on 4 vCPUs (AMD EPYC).", "r²SCAN+rVV10 single points in our DFT code, with a search for lower electronic states and Bader charges (96 atoms): 415 s on 8 vCPUs (AMD EPYC).", "the phases, bands and saddle relaxed again in r²SCAN, in our DFT code, with steps from PET-MAD (96 atoms): 1,281 s on 4 vCPUs (AMD EPYC).", "r²SCAN single points in our DFT code, with a search for lower electronic states (96 atoms): 84 s on 8 vCPUs (AMD EPYC).", "the phases, bands and saddle relaxed again in PBEsol, in our DFT code, with steps from PET-MAD (96 atoms): 523 s on 4 vCPUs (AMD EPYC).", "PBEsol single points in our DFT code, with a search for lower electronic states (96 atoms): 100 s on 8 vCPUs (AMD EPYC).", "the phases, bands and saddle relaxed again in LDA, in our DFT code, with steps from PET-MAD (96 atoms): 432 s on 4 vCPUs (AMD EPYC).", "LDA single points in our DFT code, with a search for lower electronic states (96 atoms): 66 s on 8 vCPUs (AMD EPYC).", "HSE06 single points in our DFT code, with a search for lower electronic states (96 atoms): 106 s on one H200."]}